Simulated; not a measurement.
{"formula": "Ti4CoGe", "space_group": "P4/mcc", "property": "magnetic ground state among collinear orders", "method": {"name": "r²SCAN", "program": "dft", "known_error": "On metals with no moment on V to Ni or in an f shell in our tests, it told rightly whether a magnet has a net moment or is an antiferromagnet in 4 of 7, gave moments to 7 of 18 that have no magnetic order, and made weak magnets' moments several times too large. Its competing phases and elements may have used any of our builds. Put on one zero, their energies agreed within 0.13 meV per atom in nine of ten, but about one magnetic run in fifty ended in another state."}, "notes": ["The moments are spins alone, and a site's is that within a sphere whose radius is about 0.4 of its atom's shortest bond.", "r²SCAN puts the magnetic metals Cr, Fe and Co too low in energy beside many of their compounds, so one that has been made can seem unstable, most of all where that element is among its competing phases."], "caution": "Some of these results are doubtful; see the notes after them.", "structure": {"cell": {"a": 6.053, "c": 5.114}, "sites": [["Ti", "8m", 0.1496, 0.326, 0], ["Co", "2a", 0, 0, 0.25], ["Ge", "2c", 0.5, 0.5, 0.25]], "relaxed_in": "r²SCAN", "starting_structure": "a calculated one from the Alexandria database"}, "values": {"magnetic_order": "antiferromagnetic", "kind_of_order_is_decided_in_this_method": true, "net_moment_μB_per_formula_unit": 0.0, "site_moments_μB": {"Ti": [0.44, -0.44]}, "list_of_orders": [{"order": "the ground state's order (spins opposed in none of the Ti–Ti pairs at 2.97 Å and all at 3.06 Å)", "energy_meV_per_magnetic_atom": -8.7}, {"order": "spins opposed in half of the Ti–Ti pairs at 2.97 Å and all at 3.06 Å (0.3 μB on Ti)", "energy_meV_per_magnetic_atom": -3.1}, {"order": "spins opposed in all of the Ti–Ti pairs at 2.97 Å and none at 3.06 Å (0.2 μB on Ti)", "energy_meV_per_magnetic_atom": -1.8}, {"order": "no moments", "energy_meV_per_magnetic_atom": 0}]}, "ground_state": {"method": "r²SCAN", "program": "dft", "energy_above_hull_meV_per_atom": 105}, "notes_on_the_results": {"notes": ["By their coarse meshes of k-points, the list's energies can be several meV off.", "Spins are parallel out to 2.97 Å, and opposed in all of the Ti–Ti pairs at 3.07 Å and in all at 3.13 Å. Only some starts reach its moments, and DFT often gives such a metal moments that the real one lacks, so this one's may not be real.", "This is the lowest state found from 40 collinear starts. The list's distances and energies, per Ti, are from rougher runs with fewer k-points, on the structure relaxed from parallel spins. With the two compared states relaxed and with the full k-points, this state lies 9.6 meV per Ti below the state without moments."]}}